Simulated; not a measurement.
{"formula": "NbO2F", "space_group": "Ima2", "property": "dielectric response", "method": {"name": "r²SCAN perturbation theory, at 0 K", "program": "dft", "known_error": "In our tests against measurements, in r²SCAN, electronic permittivities under 5, in transition metals' compounds, were typically 10% off (4 crystals), and static ones over 40 were from 6 to 130% too high, the largest worst (8, mostly measured at room temperature)."}, "notes": ["The indices and the reflectance, at normal incidence, hold well below the gap and above the vibrations, and the polarisability is by Clausius and Mossotti's relation. A single permittivity is a mean over directions, and the single index and the reflectance follow from the mean electronic permittivity. The principal indices are listed lowest first, and the birefringence is their spread.", "Tensors have x along a and y in the plane of a and b, and a Born tensor is that of the atom at its site's listed position, with a row for each direction of the field. An element's sites are numbered in the structure's order.", "The listed frequencies are harmonic, at Γ and transverse, with each degenerate set given once. Stability away from Γ wasn't calculated.", "The static permittivity is for a cell that keeps its shape, so it leaves out any part from a piezoelectric strain.", "The remaining notes are on the crystal's structure and ground state.", "The gap in r²SCAN is typically 20 to 30% too narrow, by our tests."], "caution": "Some of these results are doubtful; see the notes after them.", "values": {"static_permittivity": 48.9, "electronic_permittivity": 4.23, "ionic_permittivity": 44.6, "refractive_index": 2.06, "principal_refractive_indices": [1.869, 2.085, 2.2], "birefringence": 0.331, "reflectance_below_the_gap": 0.119, "electronic_polarisability_Å3_per_formula_unit": 7.41, "static_permittivity_tensor": [[90.0, 0, 0], [0, 20.2, 0], [0, 0, 36.4]], "electronic_permittivity_tensor": [[4.35, 0, 0], [0, 3.49, 0], [0, 0, 4.84]], "born_charges_e": [{"site": "Nb", "mean": 7.66, "tensor": [[7.99, 0, 0], [0, 6.31, -0.63], [0, 0.62, 8.69]]}, {"site": "O1", "mean": -3.05, "tensor": [[-5.08, -3.47, 0], [-2.45, -2.92, 0], [0, 0, -1.15]]}, {"site": "O2", "mean": -2.94, "tensor": [[-1.05, 0, 0], [0, -1.08, 1.26], [0, 0.49, -6.7]]}, {"site": "F", "mean": -1.67, "tensor": [[-1.85, -1.24, 0], [-1.44, -2.31, 0], [0, 0, -0.85]]}], "infrared_active_frequencies_cm-1": [21, 114, 117, 154, 173, 202, 203, 326, 349, 366, 409, 415, 426, 559, 575, 687, 1003], "permittivity_that_each_adds": [2.6, 1.88, 22.9, 1.29, 1.12, 6.12, 2.6, 0.28, 0.07, 0.53, 0.35, 0.23, 0.49, 1.72, 2.08, 0.34, 0.04], "other_optical_frequencies_cm-1": [68, 213, 359, 405], "highest_polar_longitudinal_frequency_cm-1": 1035}, "measured": ["Measured on NbO2F (alloy, Pm-3m): static permittivity 80 (film, impedance analyser)."], "structure": {"cell": {"a": 5.625, "b": 5.569, "c": 7.643}, "sites": [["Nb", "4b", 0.25, 0.218, 0], ["O", "4a", 0, 0, 0.0402], ["O", "4b", 0.25, 0.1971, 0.7618], ["F", "4a", 0, 0, 0.4856]], "relaxed_in": "r²SCAN", "starting_structure": "a calculated one from the Alexandria database"}, "ground_state": {"method": "r²SCAN", "program": "dft", "energy_above_hull_meV_per_atom": 37, "magnetic_order": "none"}, "notes_on_the_results": {"notes": ["Of the 44.6 that the ions add to the mean permittivity, 22.9 comes from the vibration at 117 cm⁻¹ (kinetic energy 43% O, 31% Nb and 25% F) and 6.12 from that at 202 cm⁻¹ (47% F, 36% Nb and 17% O). The lowest vibration that adds 0.1 or more is at 21 cm⁻¹ (54% F and 45% O), and adds 2.60. The polar vibrations' mean frequency, weighted by what each adds and taken over inverse squares, is 75 cm⁻¹.", "The lowest optical vibration's kinetic energy is 54% F and 45% O, and the highest one's 95% O.", "The lowest vibration at Γ, at 21 cm⁻¹, is too near zero to tell whether the crystal would distort.", "The stiffness against its softest strain is too small, or too uncertain, to tell whether the structure is mechanically stable.", "The remaining notes are on the crystal's structure and ground state.", "The crystal lies 37 meV per atom above another structure of this formula, one from our own calculations in space group P3_121."]}, "run_times": {"this_property": ["r²SCAN DFPT Γ-point phonons, permittivity and Born charges with their ground state (8 atoms, 5×5×5 k-mesh, further k-points of its own for the field's response): 18 s on 16 vCPUs (AMD EPYC)."]}}